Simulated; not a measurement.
{"formula": "Ca2InGaS5", "space_group": "Cmc2_1", "property": "electronic permittivity and Born charges", "method": {"name": "HSE06 perturbation theory, with the ions held, on the structure from r²SCAN", "program": "dft", "known_error": "In our tests of HSE06 on 19 crystals without moments, the electronic permittivity was typically 2% from the measured one, and at worst 35% too low."}, "notes": ["The indices and the reflectance, at normal incidence, hold well below the gap and above the vibrations, and the polarisability is by Clausius and Mossotti's relation. A single permittivity is a mean over directions, and the single index and the reflectance follow from the mean electronic permittivity. The principal indices are listed lowest first, and the birefringence is their spread.", "Tensors have x along a and y in the plane of a and b, and a Born tensor is that of the atom at its site's listed position, with a row for each direction of the field. An element's sites are numbered in the structure's order.", "The structure's stability wasn't tested in HSE06.", "The remaining notes are on the crystal's structure and ground state.", "The gap in r²SCAN is typically 20 to 30% too narrow, by our tests."], "caution": "Some of these results are doubtful; see the notes after them.", "structure": {"cell": {"a": 3.775, "b": 17.378, "c": 11.868}, "sites": [["Ca", "4a", 0, 0.1084, 0], ["Ca", "4a", 0, 0.1234, 0.3584], ["In", "4a", 0, 0.2175, 0.6403], ["Ga", "4a", 0, 0.4418, 0.2315], ["S", "4a", 0, 0.0451, 0.6221], ["S", "4a", 0, 0.2829, 0.9905], ["S", "4a", 0, 0.3153, 0.2895], ["S", "4a", 0, 0.3603, 0.6723], ["S", "4a", 0, 0.5006, 0.3976]], "relaxed_in": "r²SCAN", "starting_structure": "a calculated one from the Alexandria database"}, "values": {"electronic_permittivity": 5.56, "refractive_index": 2.36, "principal_refractive_indices": [2.326, 2.348, 2.399], "birefringence": 0.072, "reflectance_below_the_gap": 0.164, "electronic_polarisability_Å3_per_formula_unit": 28.0, "electronic_permittivity_tensor": [[5.75, 0, 0], [0, 5.41, 0], [0, 0, 5.51]], "born_charges_e": [{"site": "Ca1", "mean": 2.61, "tensor": [[2.37, 0, 0], [0, 2.7, 0.2], [0, 0.16, 2.77]]}, {"site": "Ca2", "mean": 2.67, "tensor": [[2.58, 0, 0], [0, 2.67, -0.24], [0, 0.22, 2.76]]}, {"site": "In", "mean": 3.39, "tensor": [[4.04, 0, 0], [0, 3.3, -0.27], [0, -0.18, 2.85]]}, {"site": "Ga", "mean": 2.58, "tensor": [[2.84, 0, 0], [0, 2.69, 0.12], [0, 0.31, 2.22]]}, {"site": "S1", "mean": -2.17, "tensor": [[-2.65, 0, 0], [0, -2.2, -0.17], [0, -0.01, -1.66]]}, {"site": "S2", "mean": -2.37, "tensor": [[-2.85, 0, 0], [0, -1.88, 0.21], [0, 0.34, -2.4]]}, {"site": "S3", "mean": -2.33, "tensor": [[-2.38, 0, 0], [0, -2.49, -0.23], [0, -0.25, -2.13]]}, {"site": "S4", "mean": -2.27, "tensor": [[-2.12, 0, 0], [0, -2.42, -0.03], [0, -0.07, -2.29]]}, {"site": "S5", "mean": -2.11, "tensor": [[-1.84, 0, 0], [0, -2.37, -0.07], [0, -0.18, -2.12]]}]}, "ground_state": {"method": "r²SCAN", "program": "dft", "energy_above_hull_meV_per_atom": 37, "magnetic_order": "none"}, "notes_on_the_results": {"notes": ["Those differ slightly, which adds to the error of any difference between the runs, and can by itself fail a check.", "The field's k-mesh was a little too coarse. So HSE06's response is corrected by two thirds of the change that r²SCAN shows from that mesh to a converged one, since HSE06's electronic permittivity changed by about that share in our tests. Uncorrected, the mean electronic permittivity is 5.40."]}, "run_times": {"this_property": ["HSE06 single point (18 atoms, 10 k-points): 14 s on 16 vCPUs (AMD EPYC).", "HSE06 DFPT permittivity and Born charges with their ground state (18 atoms, 10 k-points): 7.7 min on 16 vCPUs (AMD EPYC).", "r²SCAN DFPT permittivity and Born charges with their ground state (18 atoms, 10 k-points): 57 s on 16 vCPUs (Intel Xeon).", "r²SCAN DFPT permittivity and Born charges with their ground state (18 atoms, 81 k-points, further k-points of its own for the field's response): 25 s on 16 vCPUs (AMD EPYC).", "Together these used 2.5 vCPU-hours."]}}